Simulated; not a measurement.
{"formula": "Ni3PS", "space_group": "P2_1/m", "property": "relaxed structure and formation energy", "method": {"name": "r²SCAN", "program": "dft", "known_error": "On compounds other than oxides and halides in our tests, it missed measured formation enthalpies by 0.06 eV per atom and volumes by 1.6% on average. Its competing phases and elements may have used any of our builds. Put on one zero, their energies agreed within 0.13 meV per atom in nine of ten, but about one magnetic run in fifty ended in another state."}, "notes": ["A learned potential took the relaxation's first steps, and DFT finished it. No distortion of lower symmetry was looked for, except any that an order of spins or orbitals brings, so the crystal may be unstable against one.", "The hull is built from a list of measured and predicted phases of these elements, in the same method. Most of those were relaxed by a learned potential and then loosely by DFT, which in a few left the potential's cell as it was.", "In our tests the cohesive energies of 22 transition metals missed by 0.4 eV per atom on average, and a compound carries its elements' errors in proportion.", "The states at the Fermi level are averaged over about 0.1 eV.", "A label such as Ni1 counts that element's sites, in the structure's order.", "Our list of phases has no other structure of this formula, so none was compared."], "values": {"formation_energy_eV_per_atom": -0.44, "energy_above_hull_meV_per_atom": 69, "cohesive_energy_eV_per_atom": 4.5, "band_gap_eV": 0.0, "states_at_fermi_level_per_eV_per_atom": 0.77, "unenhanced_sommerfeld_coefficient_mJ_per_K2_per_mol_of_atoms": 1.81, "density_g_per_cm3": 5.8, "volume_Å3_per_atom": 13.68, "magnetic_order": "none", "dimensions_of_bonding": 3, "is_polar": false, "nearest_neighbours_Å": {"Ni–P": 2.22, "Ni–S": 2.22}, "neighbours": {"Ni1": "1 S at 2.22 Å, 3 P at 2.24 Å and 6 Ni at 2.53 to 2.61 Å [NiSP₃ tetrahedron]", "Ni2": "3 P (2 at 2.22 and 1 at 2.25 Å), 1 S at 2.23 Å and 4 Ni (1 at 2.53, 1 at 2.55 and 2 at 2.56 Å) [NiP₃S tetrahedron]", "Ni3": "3 S (2 at 2.22 and 1 at 2.24 Å), 1 P at 2.24 Å and 4 Ni (2 at 2.57 and 2 at 2.61 Å) [NiS₃P tetrahedron]", "P": "7 Ni (2 at 2.22, 4 at 2.24 and 1 at 2.25 Å)", "S": "5 Ni (3 at 2.22, 1 at 2.23 and 1 at 2.24 Å)"}, "lowest_mixture_of_other_formulas": [{"formula": "Ni2P", "space_group": "Fm-3m", "share_of_atoms": 0.6, "formation_energy_eV_per_atom": -0.524, "structure_is_from": "Alexandria"}, {"formula": "NiS", "space_group": "P6_3/mmc", "share_of_atoms": 0.4, "formation_energy_eV_per_atom": -0.486}], "energy_above_that_mixture_meV_per_atom": 69}, "structure": {"cell": {"a": 5.087, "b": 3.664, "c": 7.343, "beta": 91.03}, "sites": [["Ni", "2e", 0.0003, 0.25, 0.3732], ["Ni", "2e", 0.5024, 0.25, 0.3781], ["Ni", "2e", 0.9986, 0.25, 0.8732], ["P", "2e", 0.2515, 0.25, 0.6273], ["S", "2e", 0.2495, 0.25, 0.1276]], "relaxed_in": "r²SCAN", "before_relaxation": {"source": "a calculated one from the Alexandria database", "space_group": "P2_1/m", "cell": {"a": 5.129, "b": 3.704, "c": 7.401, "beta": 91.16}, "sites": [["Ni", "2e", 0.0005, 0.25, 0.3716], ["Ni", "2e", 0.5022, 0.25, 0.3778], ["Ni", "2e", 0.9958, 0.25, 0.8742], ["P", "2e", 0.2506, 0.25, 0.6271], ["S", "2e", 0.2502, 0.25, 0.1274]]}}, "notes_on_the_results": {"notes": ["Through its 3 P and 1 S, Ni1 shares edges with 6 Ni, and corners with 10 Ni (Ni–P/S–Ni 107 to 179°). Through its 3 P and 1 S, Ni2 shares edges with 4 Ni, and corners with 14 Ni (Ni–P/S–Ni 107 to 179°). Through its 1 P and 3 S, Ni3 shares edges with 4 Ni, and corners with 10 Ni (Ni–S/P–Ni 109 to 179°).", "The formation energy is relative to ferromagnetic fcc Ni, black P (measured enthalpies usually start from red P or else from white P, which lies higher) and orthorhombic S₈.", "The Ni₂P in the mixture lies 33 meV per atom below a measured form, which is in space group P-62m (COD 1537576).", "No lower state came from starting with parallel or opposed spins."]}, "run_times": {"relaxation_and_ground_state": ["The learned potential PET-OMat, first guess at the structure, which DFT may not use (10 atoms): 10 s on 4 vCPUs (AMD EPYC).", "r²SCAN single point, 6 runs (10 atoms): from 10 s (80 k-points, spin-polarised) to 17 s (256 k-points, light settings) on 4 vCPUs, summing to 77 s.", "r²SCAN single point, 15 runs: from 8 s (10 atoms, 630 k-points) to 29 s (20 atoms, 128 k-points, spin-polarised, light settings) on 16 vCPUs (AMD EPYC), summing to 3.5 min.", "r²SCAN relaxation, 2 runs (10 atoms): 12 s (280 k-points, 6 steps) and 18 s (630 k-points, 4 steps) on 16 vCPUs (AMD EPYC).", "r²SCAN single point with band energies (10 atoms, 320 k-points, bands at 462 k-points): 14 s on 16 vCPUs (AMD EPYC).", "Together these used 74 vCPU-minutes."]}}